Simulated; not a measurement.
{"formula": "Ta2RuPd", "space_group": "P4/mmm", "property": "optical response and colour of a metal", "method": {"name": "r²SCAN", "program": "dft", "known_error": "In our tests on 21 metals, its reflectance near 633 nm missed the measured one by 4 percentage points in the median, but by 19 to 28 in copper, TiN and AuAl₂, and in an earlier test by 38 in VN."}, "notes": ["The spectrum is that of independent particles, without local fields or spin–orbit coupling. The free electrons' damping isn't calculated, but taken as 0.1 eV. The transitions between bands are smeared by 0.1 eV, and their lifetimes, which would smooth peaks and dips, are left out.", "A reflectance is a flat surface's at normal incidence, and the colour is that of its mirror reflection in daylight. They and ε are means over polarisations. The film is free-standing and has that mean ε, and the sunlight is AM1.5G. The sphere is far smaller than the wavelength, and a value for a range is a mean over photon energy.", "The lowest plasmon is taken as the first energy at which ε₁ rises through zero with an ε₂ under 2, or under 5 if that zero is sharp. The strongest peak of energy loss can lie far higher. Over 8 eV ε₁ often grazes zero, so the plasmon can be many eV wide, and another zero could have counted. Its energy hasn't been tested against measurement."], "structure": {"cell": {"a": 2.903, "c": 7.597}, "sites": [["Ta", "2g", 0, 0, 0.2342], ["Ru", "1c", 0.5, 0.5, 0], ["Pd", "1d", 0.5, 0.5, 0.5]], "relaxed_in": "r²SCAN", "starting_structure": "a calculated one from the Alexandria database"}, "values": {"unscreened_plasma_energy_of_free_electrons_eV": 5.25, "least_unscreened_plasma_energy_over_polarisations_eV": 3.3, "polarisation_of_plasmon_and_onset": "across c", "lowest_plasmon_eV": 13.72, "interband_onset_eV": null, "reflectance_percent": {"450 nm": 57, "550 nm": 59, "633 nm": 59, "650 nm": 59}, "permittivity_at_633_nm": {"ε1": 0.41, "ε2": 28}, "interband_ε2": {"0.5 eV": 58, "0.75 eV": 62, "1 eV": 45, "1.25 eV": 34, "1.5 eV": 31, "2 eV": 27, "3 eV": 17, "5 eV": 14}, "colour_CIELAB": {"L*": 81, "a*": -2, "b*": 2, "C*": 2}, "sunlight_absorbed_by_an_opaque_piece_percent": 37, "daylight_through_a_10_nm_film_percent": 16, "width_of_hyperbolic_range_eV": 0.0, "absorption_of_a_small_sphere_in_water_um2_per_um3": {"400 to 700 nm": 12, "700 to 1350 nm": 4.0}, "mean_interband_ε2_from_800_to_2500_nm": 46}, "ground_state": {"method": "r²SCAN", "program": "dft", "energy_above_hull_meV_per_atom": 130, "magnetic_order": "none"}, "notes_on_the_results": {"notes": ["The free electrons' plasma energy is 5.25 eV (6.0 across c and 3.3 along c). The plasmon is given for light polarised across c, where the crystal conducts best. That polarisation's ε₁ first rises through zero at 1.91 eV, but with an ε₂ of 26 that is too damped to count as a plasmon. The lowest zero that is sharp, or has little loss, is the plasmon at 13.72 eV.", "For light polarised across c, the ε₂ of the transitions between bands is already over 1 at 0.3 eV, the lowest energy that is looked at, so no onset is given. A clear window, in which it stays under 1 just above the plasmon, is looked for only where the plasmon lies under 5 eV.", "At 633 nm, by axis, ε is 0.70 + 26i across c and −0.18 + 30i along c. Depending on the polarisation, it reflects 58% across c and 60% along c, a contrast of 2 points.", "The absorption of a small sphere of it in water has no strong, clear peak between 0.5 and 5 eV, but rises to 40 μm² per μm³ by 5 eV. The sphere's plasmon needs ε₁ near −3.5 and a small ε₂.", "From 2.84 eV to 4.86 eV, ε₁ is negative for one polarisation and positive for another, and that is the widest of several such stretches. But to count as hyperbolic it has to be larger in size than ε₂ in both, and no such range is 0.05 eV wide. Within that stretch it comes nearest at 3.39 eV, where ε is −2.7 + 15i across c and 2.7 + 15i along c."]}, "run_times": {"this_property": ["r²SCAN single point with independent-particle optics (4 atoms, 968 k-points, 484-point k-mesh for the optics, 72 bands, k·p interpolation between the k-points): 64 s on 4 vCPUs (Intel Xeon)."]}}